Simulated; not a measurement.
{"formula": "K3SrAm2O6", "space_group": "C2/m", "property": "magnetic ordering temperature, exchange couplings and magnons", "method": {"name": "r²SCAN linear response, with a classical Monte Carlo", "program": "The DFT code and UppASD 6.0.2", "known_error": "Our tests had too few crystals with such spins to give its error, but a weak ferromagnet's temperature can be over ten times too high."}, "notes": ["These values belong to the calculated collinear order, which may well not be the real one, and another order would have others.", "The spins are turned slightly, with all the electrons free to relax, and the energy is mapped on E = −Σ J e·e over pairs of unit vectors, so a positive J favours parallel spins.", "The response is on a k-mesh of 448 points, with 132 empty bands and a smearing of 0.1 eV.", "The Curie–Weiss temperature is much rougher than an ordering temperature, and can have the wrong sign where couplings compete.", "The remaining notes are on the crystal's structure and ground state.", "Nearly all the compounds of Am from which the hull is built are copies of like elements' compounds, so a missing competing phase is likelier than usual.", "A partly filled 5f shell has several states in r²SCAN, and a calculation can end in one that is up to 0.1 eV per atom above the lowest, with another gap and another ranking of the magnetic orders. In our tests against measurement, r²SCAN bound trivalent americium too weakly, by about 0.8 eV for each Am atom, and tetravalent by 0.4. So it can make americium divalent where it really isn't.", "r²SCAN can give a metal moments that are too large, or that the real one lacks, and can choose the wrong order."], "caution": "Some of these results are doubtful; see the notes after them.", "structure": {"cell": {"a": 6.284, "b": 10.715, "c": 6.531, "beta": 109.24}, "sites": [["K", "2a", 0, 0, 0], ["K", "4g", 0, 0.3362, 0], ["Sr", "2d", 0, 0.5, 0.5], ["Am", "4h", 0, 0.1676, 0.5], ["O", "4i", 0.2038, 0, 0.6863], ["O", "8j", 0.2375, 0.3189, 0.6921]], "relaxed_in": "r²SCAN", "starting_structure": "a guess, made by putting other elements into another crystal's structure, with its cell estimated from like compounds, by learned potentials and a fit to DFT's volumes"}, "values": {"curie_temperature_K": null}, "ground_state": {"method": "r²SCAN", "program": "dft", "energy_above_hull_meV_per_atom": 0, "magnetic_order": "ferromagnetic", "kind_of_order_is_decided_in_this_method": false}, "notes_on_the_results": {"notes": ["Because of the f moments of Am, none of the figures below is given as a value.", "An oxide or a halide without a gap is often a false metal, whose couplings can be far from the real crystal's.", "In this calculation it is a metal. Its spins are Am 5.49 μB, with what they induce around them. Spin–orbit coupling is left out, and the functional describes the f moments of Am badly, so what follows may be far from the truth.", "The chief couplings in meV, each with the first atom's number of such neighbours: Am–Am +45.0 (1 at 3.60 Å), +8.3 (2 at 3.60 Å), +0.40 (4 at 6.21 Å), −0.27 (1 at 7.12 Å), +0.02 (2 at 7.42 Å).", "All of one atom's couplings add up to: Am +63.2 meV. The model fades them out between 7 and 14 Å, and each sum is of the faded ones, though the chief couplings are given whole.", "In the model this order is stable against every small turn, so no spiral, canting or other order lies lower.", "In a classical Monte Carlo (UppASD) it orders at 39 K, against 245 K in mean field. The Curie–Weiss temperature is +245 K.", "Magnons, by UppASD's linear spin-wave theory without anisotropy: their band is 45 meV wide, and the stiffness D of ħω = Dq² is 17 meV Å², the geometric mean of three principal values that run from 2.0 to 68. That is an exchange stiffness A of 0.35 pJ/m. The higher magnons would be broadened by the electrons' spin flips.", "The remaining notes are on the crystal's structure and ground state.", "The ground state's moments on americium are the spins alone, without the orbital moments that spin–orbit coupling brings. The real moments on americium, and their order, may be quite different, or they may vanish.", "The magnetic order is undecided, since the lowest states are too close to rank with confidence.", "r²SCAN puts the filled 5f levels of americium too high and the empty ones too low, which can close a gap, and then makes its magnetic order unreliable. Such salts are usually insulators, so the real crystal may well have a gap.", "Spin–orbit coupling takes the ground state's density of states at the Fermi level from 0.08 to 0.11 per eV per atom."]}, "run_times": {"this_property": ["r²SCAN single point (12 atoms, 84 k-points, spin-polarised, light settings): 22 s on 4 vCPUs (AMD EPYC).", "r²SCAN single point with exchange couplings (12 atoms, 448 k-points, spin-polarised): 35 min on 16 vCPUs (Intel Xeon).", "UppASD, classical Heisenberg Monte Carlo temperature scan with the model's ground state and spin waves (2 spins and 110 couplings per cell, supercells of some thousands of spins): 29 s on 16 vCPUs (Intel Xeon).", "Together these used 9.4 vCPU-hours."]}}